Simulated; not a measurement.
{"formula": "Y7Ta3O18", "space_group": "P-1", "property": "Bader charges", "method": {"name": "r²SCAN, with Bader's analysis of the density", "program": "our DFT code", "known_error": "In our tests on over 100 crystals, our DFT code's and VASP's mean charges of an element differed by 0.01 e in the median, and by about 0.3 e at most, in perchlorates, where our DFT code's match a calculation with all the electrons."}, "notes": ["Sites are numbered by element in the order of the structure's list, and are given only where an element's atoms differ by 0.05 e or more.", "A Bader charge is not an oxidation state: in a salt it's usually smaller, and in an alloy it also counts how the atoms share the space.", "Our own script averages the atoms' charges, and gives any maximum of the density on a bond between two like atoms of a non-metal or metalloid to those atoms.", "The values leave out spin–orbit coupling.", "The remaining notes are on the crystal's structure and ground state.", "In a wide-gap oxide of Ti, V, Nb, Ta, Mo or W, the gap in r²SCAN is typically 0 to 15% below the measured edge of absorption, by our tests."], "structure": {"cell": {"a": 6.388, "b": 6.382, "c": 18.588, "alpha": 89.93, "beta": 90.02, "gamma": 70.53}, "sites": [["Y", "1a", 0, 0, 0], ["Y", "1g", 0, 0.5, 0.5], ["Y", "2i", -0.0052, 0.0098, 0.3945], ["Y", "2i", -0.0179, 0.017, 0.8012], ["Y", "2i", 0.0316, 0.5038, 0.3015], ["Y", "2i", 0.0347, 0.5016, 0.899], ["Y", "2i", 0.5005, 0.9641, 0.0996], ["Y", "2i", 0.4966, 0.9685, 0.7002], ["Ta", "1e", 0.5, 0.5, 0], ["Ta", "1f", 0.5, 0, 0.5], ["Ta", "2i", 0.4977, 0.5009, 0.4113], ["Ta", "2i", 0.5017, 0.4967, 0.2039], ["O", "2i", 0.1305, 0.1296, 0.0992], ["O", "2i", 0.1301, 0.1282, 0.7052], ["O", "2i", 0.1398, 0.138, 0.3019], ["O", "2i", 0.1362, 0.1375, 0.899], ["O", "2i", 0.1567, 0.623, 0.4061], ["O", "2i", 0.1708, 0.1119, 0.4907], ["O", "2i", 0.1751, 0.5735, 0.1905], ["O", "2i", 0.178, 0.5706, 0.013], ["O", "2i", 0.1797, 0.5715, 0.7854], ["O", "2i", 0.1762, 0.5826, 0.606], ["O", "2i", 0.4037, 0.3695, 0.4987], ["O", "2i", 0.4, 0.8565, 0.5922], ["O", "2i", 0.4185, 0.8254, 0.2121], ["O", "2i", 0.4251, 0.8234, 0.9877], ["O", "2i", 0.4436, 0.8158, 0.8126], ["O", "2i", 0.4349, 0.4369, 0.8987], ["O", "2i", 0.4499, 0.8258, 0.3956], ["O", "2i", 0.4436, 0.4387, 0.3064]], "relaxed_in": "r²SCAN", "starting_structure": "a calculated one from the Materials Project"}, "values": {"mean_charges_e": {"Y": 2.26, "Ta": 3.04, "O": -1.38}, "charges_of_unlike_sites_e": {"O1": -1.47, "O2": -1.46, "O3": -1.44, "O4": -1.44, "O5": -1.4, "O6": -1.37, "O7": -1.39, "O8": -1.38, "O9": -1.37, "O10": -1.38, "O11": -1.27, "O12": -1.35, "O13": -1.4, "O14": -1.38, "O15": -1.36, "O16": -1.37, "O17": -1.32, "O18": -1.36}, "mean_basin_volumes_Å3": {"Y": 12.3, "Ta": 9.0, "O": 13.6}}, "ground_state": {"method": "r²SCAN", "program": "our DFT code", "energy_above_hull_meV_per_atom": 30, "magnetic_order": "none"}, "run_times": {"this_property": ["Our DFT code, r²SCAN single point with Bader charges (56 atoms, 50 k-points): 53 s on 16 vCPUs (AMD EPYC)."]}}